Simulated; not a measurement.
{"formula": "V2Co2GaSb", "space_group": "I-42d", "property": "lattice thermal conductivity", "of": {"temperature_K": 300}, "method": {"name": "the phonons' Boltzmann equation with three-phonon, four-phonon and isotope scattering, and wave-like tunnelling between branches, on forces from r²SCAN", "program": "The DFT code, phono3py 4.13 and FourPhonon 1.3, with our own scripts for the force constants", "known_error": "In our test of r²SCAN near 300 K on 44 crystals that are bonded in three dimensions, it lay typically 13% above single crystals' measured values and 50% above polycrystals', and one in ten was off by a factor of 2."}, "notes": ["The conductivity is a mean over directions, for the perfect lattice as it is at 0 K, whether or not that survives to this temperature.", "The force constants were fitted to the forces in 118 randomly displaced supercells, with Born charges found by perturbation theory with r²SCAN.", "The strongest bonds set the cubic forces' share, which says little of a loosely held atom.", "The carriers' medians are weighted by the heat that each mode carries, and that of the free path needn't be the product of the other two. These medians follow whichever modes still carry the heat, so more scattering can raise them.", "Branches are counted from the lowest at each wavevector.", "The phonons' mesh has 810 wavevectors, and a listed mode's share of the heat is that of all its equivalent wavevectors together. The modes nearest Γ also stand for the longer waves that the mesh misses, so their shares, and those of the lowest frequencies, depend on the mesh.", "Tunnelling between branches is in the conductivity, and is left out of the shares of the heat and of the medians.", "The crystal is taken as perfectly ordered, and any mixing of its elements on one kind of site, as in a solid solution, would usually lower the conductivity, and greatly if their masses differ widely.", "Wavevectors q are in the reciprocal axes of the conventional cell.", "The values leave out spin–orbit coupling.", "The remaining notes are on the crystal's structure and ground state.", "r²SCAN puts the magnetic metals Cr, Fe and Co too low in energy beside many of their compounds, so one that has been made can seem unstable, most of all where that element is among its competing phases.", "In an intermetallic compound, boride, carbide or silicide of a transition metal, the gap in r²SCAN can be too wide as well as too narrow."], "structure": {"cell": {"a": 5.632, "c": 11.236}, "sites": [["V", "8c", 0, 0, 0.2418], ["Co", "8d", 0.2421, 0.25, 0.125], ["Ga", "4a", 0, 0, 0], ["Sb", "4b", 0, 0, 0.5]], "relaxed_in": "r²SCAN", "starting_structure": "a calculated one from the Open Quantum Materials Database"}, "values": {"conductivity_W_per_m_K": 16, "conductivity_by_axis_W_per_m_K": {"a": 16, "b": 16, "c": 14}, "isotopically_pure_conductivity_W_per_m_K": 16, "conductivity_in_100_nm_grains_W_per_m_K": 8.4, "conductivity_by_axis_within_one_100_nm_grain_W_per_m_K": {"a": 9.0, "b": 9.0, "c": 7.2}, "frequency_below_which_heat_is_carried_in_100_nm_grains_cm-1": {"50%": 92, "90%": 212}, "percent_of_heat_by_the_lowest_three_branches_in_100_nm_grains": 63, "lattice_thermal_diffusivity_mm2_per_s": 6.2, "isochoric_heat_capacity_MJ_per_m3_K": 2.52, "heat_carriers": {"median_free_path_nm": 80, "median_speed_km_per_s": 3.1, "median_lifetime_ps": 24, "percent_of_heat_capacity_that_carries_half_the_heat": 1.1}, "frequency_below_which_heat_is_carried_cm-1": {"50%": 73, "90%": 158}, "percent_of_heat_by_frequency_cm-1": {"0 to 25": 7, "25 to 50": 19, "50 to 75": 25, "75 to 100": 22, "100 to 125": 9, "125 to 150": 5, "150 to 175": 4, "175 to 200": 1, "200 to 225": 3, "over 225": 4}, "percent_of_heat_by_branch": {"1": 25, "2": 26, "3": 26, "4": 2, "5": 2, "6": 1, "7 to 36": 17}, "modes_that_carry_the_most_heat": [{"branch": 3, "at": "q = (1/9, 0, 1/5)", "equivalent_wavevectors": 8, "frequency_cm-1": 53, "speed_km_per_s": 5.8, "lifetime_ps": 52, "percent_of_heat": 4.0}, {"branch": 3, "at": "q = (1/9, 0, 0)", "equivalent_wavevectors": 4, "frequency_cm-1": 41, "speed_km_per_s": 6.1, "lifetime_ps": 63, "percent_of_heat": 3.4}, {"branch": 3, "at": "q = (1/9, 1/9, 1/5)", "equivalent_wavevectors": 8, "frequency_cm-1": 65, "speed_km_per_s": 5.7, "lifetime_ps": 46, "percent_of_heat": 3.2}, {"branch": 2, "at": "q = (1/9, 0, 0)", "equivalent_wavevectors": 4, "frequency_cm-1": 21, "speed_km_per_s": 3.1, "lifetime_ps": 180, "percent_of_heat": 2.6}, {"branch": 1, "at": "q = (1/9, 0, 1/5)", "equivalent_wavevectors": 8, "frequency_cm-1": 29, "speed_km_per_s": 3.2, "lifetime_ps": 100, "percent_of_heat": 2.4}, {"branch": 1, "at": "q = (1/9, 0, 0)", "equivalent_wavevectors": 4, "frequency_cm-1": 20, "speed_km_per_s": 3.0, "lifetime_ps": 180, "percent_of_heat": 2.3}, {"branch": 3, "at": "q = (1/9, 1/9, 0)", "equivalent_wavevectors": 4, "frequency_cm-1": 56, "speed_km_per_s": 5.8, "lifetime_ps": 52, "percent_of_heat": 2.1}, {"branch": 3, "at": "q = (2/9, 1/9, 1/5)", "equivalent_wavevectors": 16, "frequency_cm-1": 93, "speed_km_per_s": 5.3, "lifetime_ps": 19, "percent_of_heat": 1.9}], "heat_capacity_weighted_anharmonic_linewidth_percent_of_frequency": 0.59, "cubic_forces_at_classical_thermal_displacements_percent_of_harmonic": 13, "four_phonon_percent_of_heat_carrying_phonons_scattering": 3, "tunnelling_percent_of_conductivity": 2}, "ground_state": {"method": "r²SCAN", "program": "dft", "energy_above_hull_meV_per_atom": 82, "magnetic_order": "none"}, "notes_on_the_results": {"notes": ["The conductivity would be 3% higher without four-phonon scattering, and unchanged in the relaxation-time approximation.", "Our own correction for the longest sound waves, which phono3py's mesh samples poorly, gives 11% of the conductivity.", "The grains' walls are taken to scatter every phonon. The conductivity in grains includes 0.30 W/(m K) of tunnelling, which was calculated again with the walls' scattering added to the modes' widths. The values by axis within one grain include tunnelling.", "By the fitted force constants, the lowest optical mode at Γ is 108 cm⁻¹, moving the atoms mostly perpendicular to c, with 40% of its kinetic energy on Sb, 22% on Co, 20% on Ga and 18% on V; and the lowest mode of the waves that double the cell, at the zone-boundary point q = (0, 0, 1), is 76 cm⁻¹, moving the atoms mostly perpendicular to c, with 34% of its kinetic energy on Sb, 27% on Co, 21% on V and 19% on Ga. A mode can be low because its atoms are heavy, so these shares needn't show which atom is held most loosely.", "A separate calculation of its harmonic spectrum, by frozen waves, found no imaginary mode at its own wavevectors."]}, "run_times": {"this_property": ["Drawing of randomly displaced supercells: 2 s on 4 vCPUs (AMD EPYC).", "r²SCAN single point, 104 runs: from 13 s (48 atoms, 2×2×2 k-mesh) to 44 s (60 atoms, 16 k-points) on 16 vCPUs (AMD EPYC), summing to 37 min.", "r²SCAN single point, 18 runs (36 atoms): from 26 s (9 k-points) to 46 s (12 k-points) on 4 vCPUs (AMD EPYC), summing to 11 min.", "r²SCAN DFPT permittivity and Born charges with their ground state (12 atoms, 200 k-points, further k-points of its own for the field's response): 37 s on 16 vCPUs (AMD EPYC).", "phono3py and FourPhonon, phonon Boltzmann transport with three-phonon scattering and randomly sampled four-phonon processes, after a fit of force constants to given forces (12 atoms, 810 three-phonon q-points): 3.5 min on 16 vCPUs (AMD EPYC).", "Together these used 12 vCPU-hours."]}}